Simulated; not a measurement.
{"formula": "CaCuIn6", "space_group": "P4/mmm", "property": "orbital make-up of the electronic states", "method": {"name": "r²SCAN, with Löwdin's projections of the states", "program": "our DFT code", "known_error": "In our tests on 61 crystals, our DFT code and VASP agreed within 0.05 eV on a centre and 1 point on a share nine times in ten, but another choice of orbitals often changes a share by 10 to 60% of itself, and typically moves a centre by 0.1 eV, or by 0.3 for an early metal's d and 0.7 for a metal's p."}, "notes": ["Our DFT code projects the states on free atoms' orbitals, made orthogonal by Löwdin's method, and our own script averages over energy, so counts and shares are approximate.", "A shell's centre is the mean energy of the middle 80% of its filled states, over all its element's atoms, and its marks are the means around their 10% and 90% points. Its count includes its share of the bonds, so a formally empty shell has one too.", "Energies are from the Fermi level, and states are counted down to −12 eV, or −17 for In 5s and In 5p. A shell may have gaps between its marks, so its centre is a mean and needn't be a level. Weight in a distant band can pull a mark far out, and the centre too.", "Densities of states are of both spins, and are converged to about 5%, except beside narrow peaks and in dips. Those at the Fermi level are averaged over about 0.1 eV, so beside a steep edge they take in its tail.", "The rest of the states lies in shells that aren't named, such as most elements' outer s, or in no orbital, as between the atoms. Most metals' empty p shells aren't projected on, so their neighbours' counts and shares take in part of that weight.", "The empty d shell of Ca is projected on for the shares, and not for the counts.", "The d shell of Ca is wide enough to take in part of the neighbours' states, so its weight at the Fermi level can be too high.", "These states are calculated without spin–orbit coupling, which would split In 5p."], "values": {"filled_shells": {"Cu 3d": {"electrons_per_atom": 9.7, "centre_eV": -3.58, "lower_mark_eV": -4.2, "upper_mark_eV": -2.9}, "In 5s": {"electrons_per_atom": 1.1, "centre_eV": -5.94, "lower_mark_eV": -9.0, "upper_mark_eV": -1.8}, "In 5p": {"electrons_per_atom": 2.2, "centre_eV": -3.35, "lower_mark_eV": -7.6, "upper_mark_eV": -0.7}}, "states_at_the_fermi_level_per_eV_per_atom": 0.31, "mean_states_per_eV_per_atom_in_ranges_from_the_fermi_level": {"−1.5 to 0 eV": 0.34, "−0.3 to 0 eV": 0.29, "0 to 0.3 eV": 0.3, "0 to 1.5 eV": 0.43}, "shares_at_the_fermi_level_percent": {"In 5p": 61, "In 5s": 20, "Ca 3d": 10, "Cu 3d": 2, "the rest": 8}, "states_at_the_fermi_level_per_eV_per_atom_of_its_element": {"Ca 3d": 0.23, "Cu 3d": 0.058, "In 5s": 0.081, "In 5p": 0.25}}, "structure": {"cell": {"a": 4.628, "c": 9.379}, "sites": [["Ca", "1a", 0, 0, 0], ["Cu", "1b", 0, 0, 0.5], ["In", "2h", 0.5, 0.5, 0.1464], ["In", "4i", 0, 0.5, 0.3381]], "relaxed_in": "r²SCAN", "starting_structure": "a calculated one from the Alexandria database"}, "ground_state": {"method": "r²SCAN", "program": "our DFT code", "energy_above_hull_meV_per_atom": 56, "magnetic_order": "none"}, "notes_on_the_results": {"notes": ["Within 1.5 eV of the Fermi level the density of states, per eV and atom and averaged over about 0.1 eV, is highest (0.55) at +1.30 eV. Within 1.5 eV of the Fermi level it is lowest (0.29) at +0.05 eV."]}, "run_times": {"this_property": ["Our DFT code, r²SCAN single point with density of states, 2 runs (8 atoms, 256 k-points, 1,372-point k-mesh for the density of states): 9 to 14 s each on 16 vCPUs (AMD EPYC).", "Of these, the runs added for the analysis of the shells (methods run: r²SCAN) used 2.4 vCPU-minutes.", "Of these, the runs added for the analysis of the Fermi level (methods run: r²SCAN) used 3.7 vCPU-minutes.", "A calculation may also rest on runs that weren't added for it."]}}